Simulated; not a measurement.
{"formula": "NH4GaF4", "space_group": "I4/mcm", "property": "point defect", "of": {"defect": "N vacancy"}, "method": {"name": "r²SCAN+rVV10 supercell at one k-point, searched from several starting structures in PBEsol, corrected for its size, and set against HSE06's band edges", "program": "VASP 6.6.1, with our DFT code for the band edges and the permittivity, and pydefect 0.10.1 for the correction", "known_error": "Seven anion vacancies' levels were 0.6 eV from measured ones on average; formation energies were 0.5 eV off for Schottky and Frenkel pairs, nearly all in halides, and a like calculation of neutral oxygen vacancies was 0.8 eV off."}, "notes": ["The remaining notes are on the crystal's structure and ground state.", "A real form can lie above another if it is made at high pressure or temperature. DFT can also misrank two forms, as r²SCAN puts rutile above anatase, and hcp Co above bcc.", "The gap in r²SCAN+rVV10 is typically 20 to 30% too narrow, by our tests."], "caution": "Some of these results are doubtful; see the notes after them.", "values": {"stable_charges": null, "transition_levels": null, "formation_energy_with_fermi_level_at_valence_band_top_eV": null, "formation_energy_with_fermi_level_in_mid_gap_eV": null}, "structure": {"cell": {"a": 5.218, "c": 12.646}, "sites": [["N", "4b", 0, 0.5, 0.25], ["H", "16l", 0.1123, 0.6123, 0.2026], ["Ga", "4c", 0, 0, 0], ["F", "8f", 0, 0, 0.1452], ["F", "8h", 0.1825, 0.6825, 0]], "relaxed_in": "r²SCAN+rVV10", "starting_structure": "a calculated one from the Materials Project"}, "ground_state": {"method": "r²SCAN+rVV10", "program": "our DFT code", "energy_above_hull_meV_per_atom": 26, "magnetic_order": "none"}, "notes_on_the_results": {"notes": ["By its imaginary polar vibration the perfect crystal would distort at 0 K, and these numbers are for the undistorted form.", "Charges from +3 to +1 were calculated, in a supercell of 100 atoms whose images lie 10.4 Å apart. There, at one mean-value k-point, away from Γ, VASP relaxed four defect structures with PBEsol, and then, with r²SCAN+rVV10, the best at each charge that the defect held. A relaxation stops, often at its first step in the second functional, once it is predicted to gain under 4 meV more in the first or 8 meV in the second, and that gain is counted. One that runs out of steps may have up to 50 meV left. The size correction (after Kumagai and Oba) uses a static permittivity taken as 8 to over 200 by axis. In our DFT code's perturbation theory with r²SCAN a polar vibration is imaginary, at 58i cm⁻¹, so the crystal has no static permittivity of its own, and that vibration is taken as real and very soft.", "The band edges are HSE06's, by our DFT code, 7.9 eV apart. Aligned by the mean electrostatic potential, HSE06's valence-band top lies 0.99 eV below r²SCAN+rVV10's, and its conduction-band bottom 0.49 eV above r²SCAN+rVV10's, whose gap is 6.37 eV with the supercell's settings. Unless it is said below, a deep level stays put while those edges move, so its depth changes by that edge's shift.", "The defect's levels aren't settled, since at a charge of +3 and +1 the whole cell rearranged.", "These further numbers aren't settled. A state at a charge of +1 isn't counted, since the whole cell rearranged. r²SCAN+rVV10 has only that state, and so no level. The formation energy in mid-gap is then −0.60 eV, under the conditions of growth that favour the defect most.", "The remaining notes are on the crystal's structure and ground state.", "The crystal lies 26 meV per atom above another structure of this formula, one built by analogy with a form of NH₄AlF₄, in space group P4_2/mbc."]}, "run_times": {"this_property": ["Our DFT code, r²SCAN single point, 2 runs (20 atoms): 7 s (75 k-points) and 10 s (200 k-points) on 4 vCPUs (AMD EPYC).", "Our DFT code, r²SCAN single point with band energies, 2 runs (20 atoms, 75 k-points): 7 s (bands at 10 k-points) and 10 s (bands at 38 k-points) on 4 vCPUs (AMD EPYC).", "Our DFT code, HSE06 single point with band energies (20 atoms, 32 k-points, bands at 1 k-point): 10 s on 16 vCPUs (AMD EPYC).", "Our DFT code, r²SCAN single point with band energies (20 atoms, 147 k-points, bands at 4 k-points): 9 s on 4 vCPUs (Intel Xeon).", "Our DFT code, r²SCAN DFPT Γ-point phonons, permittivity and Born charges with their ground state (20 atoms, 75 k-points, further k-points of its own for the field's response): 15 s on 16 vCPUs (AMD EPYC).", "pydefect, finite-size charge corrections, 9 runs: 3 to 4 s each on 4 vCPUs, summing to 29 s.", "Its runs, timed or not, include those on the perfect crystal, and any on an element, but not those behind its hull of competing phases."]}}